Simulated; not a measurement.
{"formula": "C24H37AuCl4O10", "space_group": "P-1", "property": "band gap", "method": {"name": "HSE06, without phonons or spin–orbit coupling, but for the values that name the coupling", "program": "dft", "known_error": ""}, "notes": ["The change that spin–orbit coupling makes to the gap is from HSE06 made self-consistent with it.", "Coordinates of k are in the reciprocal axes of the conventional cell."], "structure": {"cell": {"a": 7.578, "b": 8.305, "c": 11.622, "alpha": 85.76, "beta": 89.23, "gamma": 74.53}, "sites": [["Au", "1a", 0, 0, 0], ["H", "1h", 0.5, 0.5, 0.5], ["H", "2i", 0.0268, 0.563, 0.6381], ["H", "2i", 0.0643, 0.5897, 0.2876], ["H", "2i", 0.037, 0.1463, 0.7612], ["H", "2i", 0.108, 0.8376, 0.7703], ["H", "2i", 0.1666, 0.4983, 0.8278], ["H", "2i", 0.1928, 0.2957, 0.1847], ["H", "2i", 0.2268, 0.2797, 0.8144], ["H", "2i", 0.2598, 0.6846, 0.6059], ["H", "2i", 0.2717, 0.0118, 0.2757], ["H", "2i", 0.2974, 0.4162, 0.5039], ["H", "2i", 0.3335, 0.8376, 0.4303], ["H", "2i", 0.3518, 0.6782, 0.2507], ["H", "2i", 0.3574, 0.4922, 0.0918], ["H", "2i", 0.3904, 0.4242, 0.3809], ["H", "2i", 0.4064, 0.6069, 0.8798], ["H", "2i", 0.4092, 0.1797, 0.136], ["H", "2i", 0.4862, 0.0318, 0.3269], ["H", "2i", 0.504, 0.2895, 0.8649], ["C", "2i", 0.0605, 0.4338, 0.6747], ["C", "2i", 0.1013, 0.0798, 0.6884], ["C", "2i", 0.1406, 0.9055, 0.693], ["C", "2i", 0.1468, 0.1668, 0.5912], ["C", "2i", 0.2086, 0.4012, 0.766], ["C", "2i", 0.2248, 0.8198, 0.6009], ["C", "2i", 0.2273, 0.0799, 0.4959], ["C", "2i", 0.2681, 0.9064, 0.5019], ["C", "2i", 0.3353, 0.2352, 0.2108], ["C", "2i", 0.3442, 0.0994, 0.3049], ["C", "2i", 0.4645, 0.4614, 0.1584], ["C", "2i", 0.4788, 0.6215, 0.206], ["O", "2i", 0.1163, 0.3373, 0.5768], ["O", "2i", 0.256, 0.1787, 0.4031], ["O", "2i", 0.3661, 0.4794, 0.4549], ["O", "2i", 0.3766, 0.4062, 0.7117], ["O", "2i", 0.4166, 0.3574, 0.2504], ["Cl", "2i", 0.0531, 0.7133, 0.0101], ["Cl", "2i", 0.3074, 0.9737, 0.9816]], "relaxed_in": "r²SCAN+rVV10", "starting_structure": "a measured one from the Crystallography Open Database"}, "values": {"band_gap_eV": 1.17, "gap_type": "indirect", "valence_top_at": "zone-boundary point k = (0.5, 0, −0.5)", "conduction_bottom_at": "zone-boundary point k = (0, 0, 0.5)", "least_direct_gap_eV": 1.28, "least_direct_gap_at": "zone-boundary point k = (0, 0, 0.5)", "band_gap_with_spin_orbit_eV": 1.24, "least_direct_gap_with_spin_orbit_eV": 1.34}, "ground_state": {"method": "r²SCAN+rVV10", "program": "dft", "energy_above_hull_meV_per_atom": 211, "band_gap_eV": 0.41, "band_gap_with_spin_orbit_eV": 0.46, "magnetic_order": "none"}, "run_times": {"this_property": ["HSE06 single point with band energies, 2 runs (76 atoms): 42 s (8 k-points, bands at 2 k-points) and 75 s (18 k-points, bands at 6 k-points) on 32 vCPUs (Intel Xeon).", "HSE06+SOC single point with band energies (76 atoms, 8 k-points, bands at 2 k-points): 4.2 min on 32 vCPUs (Intel Xeon).", "Together these used 3.3 vCPU-hours."]}}